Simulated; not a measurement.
{"formula": "TaRuOsAl", "space_group": "F-43m", "property": "optical response and colour of a metal", "method": {"name": "r²SCAN", "program": "dft", "known_error": "In our tests on 21 metals, its reflectance near 633 nm missed the measured one by 4 percentage points in the median, but by 19 to 28 in copper, TiN and AuAl₂, and in an earlier test by 38 in VN."}, "notes": ["The spectrum is that of independent particles, without local fields or spin–orbit coupling. The free electrons' damping isn't calculated, but taken as 0.1 eV. The transitions between bands are smeared by 0.1 eV, and their lifetimes, which would smooth peaks and dips, are left out.", "A reflectance is a flat surface's at normal incidence, and the colour is that of its mirror reflection in daylight. They and ε are means over polarisations. The film is free-standing and has that mean ε, and the sunlight is AM1.5G. The sphere is far smaller than the wavelength, and a value for a range is a mean over photon energy."], "caution": "Some of these results are doubtful; see the notes after them.", "values": {"unscreened_plasma_energy_of_free_electrons_eV": null, "lowest_plasmon_eV": null, "interband_onset_eV": 0.85, "reflectance_percent": {"450 nm": 55, "550 nm": 52, "633 nm": 51, "650 nm": 51}, "permittivity_at_633_nm": {"ε1": 30, "ε2": 16}, "interband_ε2": {"0.5 eV": 0.03, "0.75 eV": 0.51, "1 eV": 2.7, "1.25 eV": 4.4, "1.5 eV": 7.2, "2 eV": 16, "3 eV": 26, "5 eV": 15}, "colour_CIELAB": {"L*": 77, "a*": 0, "b*": -3, "C*": 3}, "sunlight_absorbed_by_an_opaque_piece_percent": 50, "daylight_through_a_10_nm_film_percent": 17, "absorption_of_a_small_sphere_in_water_um2_per_um3": {"400 to 700 nm": 4.1, "700 to 1350 nm": 0.74}, "mean_interband_ε2_from_800_to_2500_nm": 2.9}, "structure": {"cell": {"a": 6.169}, "sites": [["Ta", "4a", 0, 0, 0], ["Ru", "4c", 0.25, 0.25, 0.25], ["Os", "4d", 0.75, 0.75, 0.75], ["Al", "4b", 0.5, 0.5, 0.5]], "relaxed_in": "r²SCAN", "starting_structure": "a calculated one from the Open Quantum Materials Database"}, "ground_state": {"method": "r²SCAN", "program": "dft", "energy_above_hull_meV_per_atom": 0, "magnetic_order": "none"}, "notes_on_the_results": {"notes": ["In this method it is a semimetal, whose few free carriers depend on how the Fermi level is smeared. Their plasma energy comes out about 0.6 eV, which is too rough to count as a value, and the plasmon gets none either.", "Up to 8 eV, the mean ε₂ of the transitions between bands has a local peak of 37 at 3.6 eV. It first reaches 1 at 0.85 eV.", "The absorption of a small sphere of it in water has no strong, clear peak between 0.5 and 5 eV, but rises to 35 μm² per μm³ by 5 eV. The sphere's plasmon needs ε₁ near −3.5 and a small ε₂.", "The remaining notes are on the crystal's structure and ground state.", "The ground state's bands, in r²SCAN, touch or overlap only slightly, and that functional can close a real gap."]}, "run_times": {"this_property": ["r²SCAN single point with independent-particle optics (4 atoms, 1,024 k-points, 59 bands, k·p interpolation between the k-points): 20 s on 4 vCPUs (Intel Xeon)."]}}